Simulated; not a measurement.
{"formula": "FeI2F2", "space_group": "Cmmm", "property": "plasma frequency and Fermi velocity", "method": {"name": "r²SCAN+U+rVV10 (U = 2.5 eV on Fe)", "program": "The DFT code and BoltzTraP2 26.3.1", "known_error": "In our tests on 28 metals, its plasma frequencies missed the measured ones by 13% in the median and were mostly too high, most of all in the magnets Fe and FeSn, at 1.7 and 2.6 times the measured."}, "notes": ["BoltzTraP2 interpolated the bands from 2810 irreducible k-points. The sums over the Fermi surface are at 300 K, without spin–orbit coupling. The plasma frequency is Drude's, unscreened. All electrons are taken to have one mean free path λ, which isn't calculated. Correlations that make electrons heavier are left out.", "These figures depend on the U, and this method can leave a real Mott insulator metallic.", "These are the figures of the magnetic order that is given, and can change much with that order.", "The remaining notes are on the crystal's structure and ground state.", "r²SCAN+U+rVV10 can choose the wrong magnetic order, or give one to a crystal that really has none."], "caution": "Some of these results are doubtful; see the notes after them.", "values": {"plasma_frequency_eV": 4.16, "rms_fermi_velocity_1e5_m_per_s": 11.6, "resistivity_times_mean_free_path_1e-16_ohm_m2": 32.8, "lowest_plasma_frequency_eV": 0.17, "highest_plasma_frequency_eV": 7.2, "resistivity_times_mean_free_path_along_best_axis_1e-16_ohm_m2": 11.0, "resistivity_times_mean_free_path_along_worst_axis_1e-16_ohm_m2": null}, "structure": {"cell": {"a": 6.517, "b": 8.27, "c": 4.103}, "sites": [["Fe", "2a", 0, 0, 0], ["I", "4j", 0, 0.2464, 0.5], ["F", "4g", 0.2765, 0, 0]], "relaxed_in": "r²SCAN+U+rVV10 (U = 2.5 eV on Fe)", "starting_structure": "a calculated one from the Open Quantum Materials Database"}, "ground_state": {"method": "r²SCAN+U+rVV10", "program": "dft", "energy_above_hull_meV_per_atom": 315, "magnetic_order": "antiferromagnetic", "kind_of_order_is_decided_in_this_method": false}, "notes_on_the_results": {"notes": ["The plasma frequency is 7.20 eV along a, 0.21 along c and 0.17 along b, with a root mean square of 4.16. On their own k-mesh, these sums have 0.11 states per eV and atom at the Fermi level.", "The resistivity times λ is 11.0 × 10⁻¹⁶ Ω m² along a, 13000 along c and 20000 along b, with a harmonic mean of 32.8. A product of over 999 isn't given as a value, since it is only rough, and the k-mesh's noise can make it far too low.", "A plasma frequency under 0.2 eV may be mostly the k-mesh's noise.", "Its free electrons move almost only along one direction. Such a metal often opens a gap by a Peierls distortion, which needs a larger cell or less symmetry than the relaxation allows.", "The remaining notes are on the crystal's structure and ground state.", "The crystal's relaxation began in space group Immm with 10 atoms in the primitive cell, and ended within 0.03 Å of the higher symmetry of space group Cmmm.", "The magnetic order is undecided, since the states that were compared may fill their orbitals differently.", "An earlier run with moments ended about 12 meV per atom below the ground state that is given, in a state of the electrons that the final runs didn't find again. So the crystal's energy is probably too high by about that, and the differences between its magnetic orders are in doubt.", "The crystal comes out as a metal with its U, which suits insulators: a U favours moments, and an order of charges or orbitals that would open a gap can be missed."]}, "run_times": {"this_property": ["r²SCAN+U+rVV10 single point with band energies, 13 runs (10 atoms, 400 k-points, spin-polarised): from 21 s (bands at 69 k-points) to 69 s (bands at 320 k-points) on 16 vCPUs (Intel Xeon), summing to 10 min.", "BoltzTraP2, band interpolation and Boltzmann transport, 5 runs (10 atoms, 6 bands): from 6 s (69 irreducible k-points) to 75 s (2,810 irreducible k-points) on 4 vCPUs (AMD EPYC), summing to 1.8 min.", "Together these used 2.9 vCPU-hours."]}}